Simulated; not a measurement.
{"formula": "K3ZnCl5", "space_group": "I4/mcm", "property": "effective masses", "method": {"name": "r²SCAN+rVV10 without spin–orbit coupling or phonons, as the bare bands' conductivity masses, averaged over each edge's carriers at 300 K", "program": "The DFT code and BoltzTraP2 26.3.1", "known_error": "We have no test on bands as narrow as its holes', whose masses depend strongly on the functional, and whose real carriers often hop as small polarons, while in our tests the electrons' masses of 12 semiconductors were 8% off HSE06's."}, "notes": ["A carrier's mass is the harmonic mean over directions.", "The distance to the next band is the least at one k-point, among the states within 0.1 eV of the edge.", "A density-of-states mass gives the effective density of states at 300 K, and can lie under the conductivity mass where a band isn't parabolic.", "Coordinates of k are in the reciprocal axes of the conventional cell.", "The remaining notes are on the crystal's structure and ground state.", "The gap of a halide in r²SCAN+rVV10 is typically 25 to 35% too narrow, by our tests."], "values": {"electron_mass_mₑ": 0.48, "electron_masses_by_direction_mₑ": {"in the ab plane": 0.5, "along c": 0.46}, "electron_density_of_states_mass_mₑ": 0.47, "effective_density_of_conduction_states_at_300_K_per_cm3": 8.2e+18, "conduction_bottom_at": "Γ", "distance_to_the_next_conduction_band_eV": 1.38, "hole_mass_mₑ": 5.1, "hole_masses_by_direction_mₑ": {"in the ab plane": 5.0, "along c": 5.5}, "hole_density_of_states_mass_mₑ": 3.9, "effective_density_of_valence_states_at_300_K_per_cm3": 1.9e+20, "valence_top_at": "zone-boundary point k = (0, 0, 1)", "distance_to_the_next_valence_band_eV": 0.03}, "structure": {"cell": {"a": 8.308, "c": 13.858}, "sites": [["K", "4a", 0, 0, 0.25], ["K", "8h", 0.1583, 0.6583, 0], ["Zn", "4b", 0, 0.5, 0.25], ["Cl", "4c", 0, 0, 0], ["Cl", "16l", 0.1507, 0.6507, 0.3501]], "relaxed_in": "r²SCAN+rVV10", "starting_structure": "a calculated one from the Alexandria database"}, "ground_state": {"method": "r²SCAN+rVV10", "program": "dft", "energy_above_hull_meV_per_atom": 0, "magnetic_order": "none"}, "run_times": {"this_property": ["r²SCAN+rVV10 single point with band energies, 5 runs (18 atoms, 3×3×3 k-mesh): from 7 s (bands at 18 k-points) to 28 s (bands at 320 k-points) on 16 vCPUs (Intel Xeon), summing to 87 s.", "BoltzTraP2, band interpolation and Boltzmann transport (18 atoms, 7 bands, 141 irreducible k-points): 3 s on 4 vCPUs (AMD EPYC).", "Together these used 23 vCPU-minutes."]}}